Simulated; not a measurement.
{"formula": "Mn2ScS4", "space_group": "P4_1", "property": "relaxed structure and formation energy", "method": {"name": "r²SCAN", "program": "dft", "known_error": "On compounds other than oxides and halides in our tests, it missed measured formation enthalpies by 0.06 eV per atom and volumes by 1.6% on average. Its competing phases and elements may have used any of our builds. Put on one zero, their energies agreed within 0.13 meV per atom in nine of ten, but about one magnetic run in fifty ended in another state."}, "notes": ["A learned potential took the relaxation's first steps, and DFT finished it. No distortion of lower symmetry was looked for, except any that an order of spins or orbitals brings, so the crystal may be unstable against one.", "The hull is built from a list of measured and predicted phases of these elements, in the same method. Most of those were relaxed by a learned potential and then loosely by DFT, which in a few left the potential's cell as it was.", "In our tests the cohesive energies of 22 transition metals missed by 0.4 eV per atom on average, and a compound carries its elements' errors in proportion.", "A label such as Mn1 counts that element's sites, in the structure's order.", "Our list of phases has no other structure of this formula, so none was compared.", "Its gap is called direct or indirect in the zone of the magnetic cell, which is twice as large as the crystal's primitive cell and folds its bands.", "r²SCAN can choose the wrong magnetic order, or give one to a crystal that really has none."], "caution": "Some of these results are doubtful; see the notes after them.", "values": {"formation_energy_eV_per_atom": -1.403, "energy_above_hull_meV_per_atom": 36, "cohesive_energy_eV_per_atom": 4.59, "band_gap_eV": 0.56, "gap_is_direct": false, "least_direct_gap_eV": 0.57, "density_g_per_cm3": 3.35, "volume_Å3_per_atom": 20.04, "magnetic_order": "antiferromagnetic", "kind_of_order_is_decided_in_this_method": false, "net_moment_μB_per_formula_unit": 0.0, "dimensions_of_bonding": 3, "is_polar": true, "nearest_neighbours_Å": {"Mn–S": 2.36, "Sc–S": 2.53}, "neighbours": {"Mn1": "6 S at 2.38 to 2.63 Å [MnS₆ octahedron, uneven bonds, angles 83 to 96°]", "Mn2": "4 S at 2.36 to 2.43 Å [MnS₄ tetrahedron, angles 106 to 113°]", "Sc": "6 S at 2.53 to 2.61 Å [ScS₆ octahedron, angles 82 to 97°]", "S1": "3 Mn (1 at 2.37, 1 at 2.38 and 1 at 2.59 Å) and 1 Sc at 2.60 Å", "S2": "3 Mn (1 at 2.41 and 2 at 2.43 Å) and 1 Sc at 2.60 Å", "S3 and S4": "2 Mn at 2.36 to 2.63 Å and 2 Sc at 2.53 to 2.61 Å"}, "shortest_distances_of_other_pairs_Å": {"Mn–Mn": 3.63, "Mn–Sc": 3.65, "Sc–Sc": 3.69}, "lowest_mixture_of_other_formulas": [{"formula": "MnSc2S4", "space_group": "Fd-3m", "share_of_atoms": 0.5, "formation_energy_eV_per_atom": -1.903, "structure_is_from": "the Materials Project"}, {"formula": "MnS", "space_group": "F-43m", "share_of_atoms": 0.286, "formation_energy_eV_per_atom": -1.12, "structure_is_from": "the Materials Project"}, {"formula": "MnS2", "space_group": "P-3m1", "share_of_atoms": 0.214, "formation_energy_eV_per_atom": -0.782, "structure_is_by_analogy": true}], "energy_above_that_mixture_meV_per_atom": 36}, "structure": {"cell": {"a": 7.417, "c": 10.2}, "sites": [["Mn", "4a", 0.0072, 0.2461, 0], ["Mn", "4a", 0.2417, 0.7465, 0.1211], ["Sc", "4a", 0.2465, 0.4913, 0.7433], ["S", "4a", 0.0033, 0.7426, 0.7334], ["S", "4a", 0.0183, 0.2274, 0.7641], ["S", "4a", 0.2396, 0.4731, 0.9956], ["S", "4a", 0.2491, 0.5094, 0.4959]], "relaxed_in": "r²SCAN", "before_relaxation": {"source": "a calculated one from the Alexandria database", "space_group": "P4_122", "cell": {"a": 7.357, "c": 10.451}, "sites": [["Mn", "4a", 0, 0.2533, 0], ["Mn", "4c", 0.2447, 0.2447, 0.375], ["Sc", "4b", 0.5, 0.244, 0], ["S", "8d", 0.0115, 0.2389, 0.7641], ["S", "8d", 0.2433, 0.4846, 0.9979]]}}, "notes_on_the_results": {"notes": ["The crystal's relaxation began in space group P4_122 with 28 atoms in the primitive cell, and didn't keep that symmetry.", "Through its 6 S, Mn1 shares edges with 2 Mn and 4 Sc, and corners with 6 Mn (Mn–S–Mn 119 to 127°). Through its 4 S, Mn2 shares corners with 6 Mn (Mn–S–Mn 119 to 127°) and 6 Sc. Through its 6 S, Sc shares edges with 4 Mn and 2 Sc, and corners with 6 Mn.", "The formation energy is relative to antiferromagnetic δ-Mn (lower in r²SCAN than its usual form), hcp Sc (ferromagnetic in r²SCAN, unlike the real metal; the moments lower that metal by about 40 meV per Sc atom) and orthorhombic S₈.", "The MnS in the mixture lies 45 meV per atom below its usual form, which is in space group Fm-3m (COD 9008675).", "The magnetic order is undecided, since the runs disagree on how the lowest states rank.", "Against the structure on which the magnetic orders were first compared, the lowest one's relaxation strains the crystal by up to 2.6% and shifts atoms by up to 0.14 Å.", "Without a U, the gap in r²SCAN of a compound with moments on an open d shell can be several times too narrow."]}, "run_times": {"relaxation_and_ground_state": ["The learned potential PET-OMat, first guess at the structure, which DFT may not use (28 atoms): 11 s on 4 vCPUs (AMD EPYC).", "r²SCAN single point (28 atoms, 36 k-points, spin-polarised): 39 s on 4 vCPUs (AMD EPYC).", "r²SCAN single point, 43 runs (spin-polarised): from 19 s (28 atoms, 64 k-points, light settings) to 2.6 min (28 atoms, 192 k-points) on 16 vCPUs (Intel Xeon), summing to 39 min.", "r²SCAN relaxation, 6 runs (spin-polarised): from 68 s (28 atoms, 64 k-points, 9 steps) to 3.8 min (28 atoms, 64 k-points, 12 steps) on 16 vCPUs (Intel Xeon), summing to 11 min.", "r²SCAN single point with band energies, 3 runs (56 atoms, 96 k-points, spin-polarised): from 2.1 min (bands at 13 k-points) to 4.9 min (bands at 38 k-points) on 16 vCPUs (Intel Xeon), summing to 10 min.", "Together these used 16 vCPU-hours."]}}